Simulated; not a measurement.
{"formula": "Ba2IrAgZn6", "space_group": "Fm-3m", "property": "relaxed structure and formation energy", "method": {"name": "r²SCAN", "program": "dft", "known_error": "On alloys and other crystals with few anions or none in our tests, it missed measured formation enthalpies by 0.05 eV per atom and volumes by 1.5% on average. Its competing phases and elements may have used any of our builds. Put on one zero, their energies agreed within 0.13 meV per atom in nine of ten, but about one magnetic run in fifty ended in another state."}, "notes": ["A learned potential took the relaxation's first steps, and DFT finished it. No distortion of lower symmetry was looked for, except any that an order of spins or orbitals brings, so the crystal may be unstable against one.", "The values with spin–orbit coupling rest on a further run, with no atom moved. All the others leave it out.", "The hull is built from a list of measured and predicted phases of these elements, in the same method. Most of those were relaxed by a learned potential and then loosely by DFT, which in a few left the potential's cell as it was.", "In our tests the cohesive energies of 22 transition metals missed by 0.4 eV per atom on average, and a compound carries its elements' errors in proportion.", "The states at the Fermi level are averaged over about 0.1 eV.", "The formation energy is relative to bcc Ba, fcc Ir, fcc Ag and hcp Zn.", "Our list of phases has no other structure of this formula, so none was compared."], "structure": {"cell": {"a": 9.833}, "sites": [["Ba", "8c", 0.25, 0.25, 0.25], ["Ir", "4a", 0, 0, 0], ["Ag", "4b", 0.5, 0.5, 0.5], ["Zn", "24e", 0.2458, 0, 0]], "relaxed_in": "r²SCAN", "before_relaxation": {"source": "a calculated one from the Alexandria database", "space_group": "Fm-3m", "cell": {"a": 9.958}, "sites": [["Ba", "8c", 0.25, 0.25, 0.25], ["Ir", "4a", 0, 0, 0], ["Ag", "4b", 0.5, 0.5, 0.5], ["Zn", "24e", 0.2457, 0, 0]]}}, "values": {"formation_energy_eV_per_atom": -0.233, "energy_above_hull_meV_per_atom": 94, "cohesive_energy_eV_per_atom": 2.52, "band_gap_eV": 0.0, "states_at_fermi_level_per_eV_per_atom": 0.34, "unenhanced_sommerfeld_coefficient_mJ_per_K2_per_mol_of_atoms": 0.81, "density_g_per_cm3": 6.76, "volume_Å3_per_atom": 23.77, "magnetic_order": "none", "formation_energy_with_spin_orbit_eV_per_atom": -0.231, "band_gap_with_spin_orbit_eV": 0.0, "states_at_fermi_level_with_spin_orbit_per_eV_per_atom": 0.34, "dimensions_of_bonding": 3, "is_polar": false, "nearest_neighbours_Å": {"Ir–Zn": 2.42, "Ag–Zn": 2.5, "Ba–Zn": 3.48}, "neighbours": {"Ba": "12 Zn at 3.48 Å [cuboctahedron]", "Ir": "6 Zn at 2.42 Å [octahedron]", "Ag": "6 Zn at 2.50 Å [octahedron]", "Zn": "1 Ir at 2.42 Å, 1 Ag at 2.50 Å (Ir–Zn–Ag 180°), 4 Zn at 3.42 Å and 4 Ba at 3.48 Å"}, "lowest_mixture_of_other_formulas": [{"formula": "BaIrZn3", "space_group": "Imma", "share_of_atoms": 0.5, "formation_energy_eV_per_atom": -0.393, "structure_is_from": "OQMD"}, {"formula": "BaZn5", "space_group": "Cmcm", "share_of_atoms": 0.263, "formation_energy_eV_per_atom": -0.26, "structure_is_from": "the Materials Project"}, {"formula": "BaAg2", "space_group": "P6/mmm", "share_of_atoms": 0.15, "formation_energy_eV_per_atom": -0.291, "structure_is_from": "the Materials Project"}, {"formula": "BaZn13", "space_group": "Fm-3c", "share_of_atoms": 0.087, "formation_energy_eV_per_atom": -0.216, "structure_is_from": "the Materials Project"}], "energy_above_that_mixture_meV_per_atom": 94}, "notes_on_the_results": {"notes": ["The BaAg₂ in the mixture lies 7 meV per atom below a measured form, which is in space group Imma (COD 2009180).", "No lower state came from starting with parallel spins.", "With spin–orbit coupling it has no gap, as the last band that the electrons could fill and the next overlap by at least 0.06 eV. Without it there is none, as they overlap by at least 0.06 eV. The two overlaps come from different k-points, so a change in them needn't all be the coupling's. With so many states at the Fermi level, that doesn't mean that it is near a gap."]}, "run_times": {"relaxation_and_ground_state": ["The learned potential PET-MAD, first guess at the structure, which DFT may not use (10 atoms): 12 s on 4 vCPUs (AMD EPYC).", "r²SCAN single point, 5 runs (10 atoms): from 9 s (5×5×5 k-mesh, light settings) to 14 s (4×4×4 k-mesh, spin-polarised) on 4 vCPUs (Intel Xeon), summing to 53 s.", "r²SCAN relaxation, 2 runs (10 atoms): 13 s (5×5×5 k-mesh, 4 steps) and 18 s (6×6×6 k-mesh, 3 steps) on 4 vCPUs (Intel Xeon).", "r²SCAN single point with band energies (10 atoms, 6×6×6 k-mesh, bands at 45 k-points): 21 s on 4 vCPUs (Intel Xeon).", "r²SCAN single point with density of states (10 atoms, 5×5×5 k-mesh, 10×10×10 k-mesh for the density of states): 19 s on 4 vCPUs (Intel Xeon).", "r²SCAN+SOC single point with density of states (10 atoms, 5×5×5 k-mesh, 10×10×10 k-mesh for the density of states): 87 s on 16 vCPUs (Intel Xeon).", "r²SCAN+SOC single point with band energies (10 atoms, 5×5×5 k-mesh, bands at 9 k-points): 6 s on 16 vCPUs (AMD EPYC).", "Together these used 34 vCPU-minutes."]}}